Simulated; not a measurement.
{"formula": "SmOs4B4", "space_group": "P4_2/n", "property": "orbital make-up of the electronic states", "method": {"name": "r²SCAN, with Löwdin's projections of the states", "program": "our DFT code", "known_error": "In our tests on 61 crystals, our DFT code and VASP agreed within 0.05 eV on a centre and 1 point on a share nine times in ten, but another choice of orbitals often changes a share by 10 to 60% of itself, and typically moves a centre by 0.1 eV, or by 0.3 for an early metal's d and 0.7 for a metal's p."}, "notes": ["Our DFT code projects the states on free atoms' orbitals, made orthogonal by Löwdin's method, and our own script averages over energy, so counts and shares are approximate.", "A shell's centre is the mean energy of the middle 80% of its filled states, over all its element's atoms, and its marks are the means around their 10% and 90% points. Its count includes its share of the bonds, so a formally empty shell has one too.", "Energies are from the Fermi level, and states are counted down to −12 eV, or −17 for Sm 5d and B 2p. A shell may have gaps between its marks, so its centre is a mean and needn't be a level. Weight in a distant band can pull a mark far out, and the centre too.", "Densities of states are of both spins, and are converged to about 5%, except beside narrow peaks and in dips. Those at the Fermi level are averaged over about 0.1 eV, so beside a steep edge they take in its tail.", "The rest of the states lies in shells that aren't named, such as most elements' outer s, or in no orbital, as between the atoms. Most metals' empty p shells aren't projected on, so their neighbours' counts and shares take in part of that weight.", "The d shell of Sm is wide enough to take in part of the neighbours' states, so its weight in the filled states and at the Fermi level can be too high.", "These states are calculated without spin–orbit coupling, which would split Os 5d.", "The remaining notes are on the crystal's structure and ground state.", "Sm is calculated as trivalent, with its 4f electrons held in the core, so their moment and levels are left out. Its PAW file is pslibrary's, regenerated with an added f projector that was set by agreement with VASP.", "The ground state's values with spin–orbit coupling are our DFT code's without it, plus the changes that VASP finds in r²SCAN, since our DFT code can't add it with our PAW files that hold 4f electrons in the core."], "structure": {"origin_choice": 2, "cell": {"a": 7.559, "c": 3.991}, "sites": [["Sm", "2a", 0.25, 0.25, 0.25], ["Os", "8g", 0.1042, 0.6432, 0.1372], ["B", "8g", 0.0312, 0.914, 0.1391]], "relaxed_in": "r²SCAN", "starting_structure": "a calculated one from the Materials Project"}, "values": {"filled_shells": {"Sm 5d": {"electrons_per_atom": 2.0, "centre_eV": -2.96, "lower_mark_eV": -8.2, "upper_mark_eV": -0.5}, "Os 5d": {"electrons_per_atom": 6.8, "centre_eV": -3.56, "lower_mark_eV": -7.0, "upper_mark_eV": -0.8}, "B 2p": {"electrons_per_atom": 2.5, "centre_eV": -4.81, "lower_mark_eV": -8.4, "upper_mark_eV": -1.8}}, "states_at_the_fermi_level_per_eV_per_atom": 0.73, "mean_states_per_eV_per_atom_in_ranges_from_the_fermi_level": {"−1.5 to 0 eV": 0.52, "−0.3 to 0 eV": 0.66, "0 to 0.3 eV": 0.34, "0 to 1.5 eV": 0.28}, "shares_at_the_fermi_level_percent": {"Os 5d": 77, "B 2p": 11, "Sm 5d": 5, "the rest": 6}, "states_at_the_fermi_level_per_eV_per_atom_of_its_element": {"Sm 5d": 0.33, "Os 5d": 1.27, "B 2p": 0.19}}, "ground_state": {"method": "r²SCAN", "program": "our DFT code", "energy_above_hull_meV_per_atom": 0, "magnetic_order_without_4f_moments": "none"}, "notes_on_the_results": {"notes": ["Within 1.5 eV of the Fermi level the density of states, per eV and atom and averaged over about 0.1 eV, is highest (0.80) at −0.05 eV. It stays above half of that from −0.38 to +0.13 eV. Within 1.5 eV of the Fermi level it is lowest (0.089) at +0.40 eV."]}, "run_times": {"this_property": ["Our DFT code, r²SCAN single point with density of states (18 atoms, 225 k-points, 1,377-point k-mesh for the density of states): 38 s on 16 vCPUs (AMD EPYC)."]}}